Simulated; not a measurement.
{"formula": "Pd2SnSb", "space_group": "Pbcm", "property": "Mössbauer parameters", "of": {"nucleus": "121Sb"}, "method": {"name": "r²SCAN", "program": "dft", "known_error": "In our tests its isomer shifts missed 16 measured ones by 0.5 mm/s on average, and its quadrupole couplings missed 83 measured ones of various elements, three of them Sb's, by 10% in the median."}, "notes": ["The parameters are for atoms at rest. Velocities are for the γ ray of 37.13 keV. The coupling is eQVzz, for the ground level's tabulated quadrupole moment Q of −543 mb (Stone, IAEA, INDC(NDS)-0833, 2021).", "The isomer shift is against InSb, from the density at the nucleus by a straight line that is fitted to the measured shifts of 16 sites. In our tests that line put InSb itself at +0.47 mm/s, and not at zero. How well it ranks similar crystals hasn't been tested.", "Spin–orbit coupling is left out, which can move the gradients at and beside Sn and Sb. In our tests it moved some heavy elements' by next to nothing, and Bi's in Bi₂Se₃ by over half."], "values": {"sites": {"Sb": {"isomer_shift_mm_per_s": -0.25, "quadrupole_coupling_mm_per_s": -1.53, "Vzz_1e21_V_per_m2": 3.5, "asymmetry": 0.46, "Vzz_axis": "along c"}}}, "structure": {"cell": {"a": 8.146, "b": 7.041, "c": 5.669}, "sites": [["Pd", "4c", 0.1233, 0.25, 0], ["Pd", "4c", 0.6264, 0.25, 0], ["Sn", "4d", 0.377, 0.0863, 0.25], ["Sb", "4d", 0.1277, 0.5802, 0.25]], "relaxed_in": "r²SCAN", "starting_structure": "a calculated one from the Alexandria database"}, "ground_state": {"method": "r²SCAN", "program": "dft", "energy_above_hull_meV_per_atom": 0, "magnetic_order": "none"}, "notes_on_the_results": {"notes": ["By Löwdin's projections, Sb's valence shell holds 1.67 s and 3.29 p electrons, of which the p orbital along the axis of Vzz holds 1.09 electrons, and the two across it 1.10 each on average. These counts move charge from anions to cations, so they compare only between sites with like neighbours, and to about 0.03 electron. In our tests an imbalance of under 0.2 electron followed the gradient poorly. In a few test crystals an s electron was worth about −19 mm/s of shift, and a p electron +1."]}, "run_times": {"this_property": ["r²SCAN single point with electric field gradients, 2 runs (16 atoms): 16 s (280 k-points) and 31 s (588 k-points) on 16 vCPUs (Intel Xeon).", "r²SCAN single point (16 atoms, 280 k-points): 27 s on 16 vCPUs (Intel Xeon).", "Together these used 20 vCPU-minutes."]}}